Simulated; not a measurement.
{"formula": "ScMnCo", "space_group": "Imma", "property": "magnetic moments under pressure", "method": {"name": "r²SCAN, from cells of slightly less and more volume with the shape and atoms relaxed, at 0 K", "program": "dft", "known_error": "In our tests of r²SCAN on three strongly magnetic metals, the net moment's fall with pressure was within 12% of the measured one in two of them, but three times too small in YFe₂, and in 29 crystals whose d ln m/d ln V was 1 or more, another meta-GGA found no magnetic order in half, and typically differed by a factor of two in the rest."}, "notes": ["r²SCAN can give V, Cr or Mn moments that are too large, or that the real metal lacks, and may then make it far too soft. In one test, on ten metals in which a third or more of the atoms were of those elements and had at least 1 μB, three bulk moduli were 24 to 43% below the measured ones, and the rest within 18%.", "The remaining notes are on the crystal's structure and ground state.", "r²SCAN puts the magnetic metals Cr, Fe and Co too low in energy beside many of their compounds, so one that has been made can seem unstable, most of all where that element is among its competing phases.", "r²SCAN can give a metal moments that are too large, or that the real one lacks, and can choose the wrong order.", "r²SCAN's large moments on Mn made several metals' volumes over 5% too large in our tests."], "values": {"log_moment_slope_with_log_volume": 0.85, "hydrostatic_bulk_modulus_GPa": 103}, "structure": {"cell": {"a": 5.283, "b": 4.976, "c": 6.862}, "sites": [["Sc", "4e", 0, 0.25, 0.6324], ["Mn", "4c", 0.25, 0.25, 0.25], ["Co", "4a", 0, 0, 0]], "relaxed_in": "r²SCAN", "starting_structure": "a calculated one from the Alexandria database"}, "ground_state": {"method": "r²SCAN", "program": "dft", "energy_above_hull_meV_per_atom": 6, "magnetic_order": "ferrimagnetic"}, "notes_on_the_results": {"notes": ["With 2% less and more volume (steps of 0.02 in ln V), and the shape and atoms relaxed, in the same magnetic order, the pressure changes by +2.14 and −2.00 GPa, which is a bulk modulus of 103 GPa. Each 1% of volume changes a by 0.44%, b by 0.31% and c by 0.25%.", "The integral of the spin density's size, which is 2.03 μB per atom, changes by −1.77% when squeezed and by +1.64% when stretched, so d ln m/d ln V is 0.85. The net moment changes by −0.059 and +0.054 μB per formula unit."]}, "run_times": {"this_property": ["r²SCAN relaxation in a fixed cell, 6 runs (6 atoms, 10×10×10 k-mesh, spin-polarised): from 10 s to 20 s (both of those: 3 steps) on 16 vCPUs, summing to 85 s."]}}